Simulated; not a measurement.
{"property": "migration barrier, by several methods", "host": "La2O3", "host_structure": "hexagonal", "defect": "interstitial Fe", "charge": 1, "unpaired_electrons": 3, "definition": "The highest point of the lowest path that was found on which the guest can travel without end in at least one direction, counted from the defect's lowest form (a form is a relaxed local minimum), at a fixed charge and spin. As for diffusion in equilibrium, the path needn't pass through that form, though a guest that starts there has to get out of it first. The guest may take a host atom's site while that atom stays beside it (within 3.3 Å for the lowest form, unless the path has a lower one, and about 4.7 Å on the way, or 0.3 Å more in the larger cell). It leaves out the energy to form the defect, and any trapping at others. That path is r²SCAN's, for travel within the (0 0 1) plane. A rough first look in r²SCAN tried the charges +3, +2, +1 and 0. This one was taken as the lowest of those over part of the gap. It needn't be the stable one at a given Fermi level.", "in_every_method": "The structures are r²SCAN's, in fixed supercells on the host's r²SCAN lattice, and the other methods' values are at those. A method shares the doubts of those that it builds on. There is no zero-point, thermal or spin–orbit term, and the two functionals have no added dispersion term. The number of unpaired electrons is held. A charged cell has a uniform background, and no correction, which would nearly cancel in a barrier.", "check_against_measurements": "The only measured barriers of interstitials in oxides were of H, Li and He in TiO₂, SnO₂ and In₂O₃. The methods agreed far better with each other than with those. The search can miss a lower form or path, which no later method would mend, and a measured barrier can include trapping or be along a harder direction.", "methods": [{"method": "r²SCAN", "program": "dft", "how": "Plane-wave PAW DFT, on the host's r²SCAN lattice, with the supercell fixed and all atoms free. Forms were relaxed from many starts and joined by climbing-image elastic bands, in r²SCAN at 420 eV, in 90 sites with one mean-value k-point. The search then went on from its low forms and hops in 240 sites with the Γ point. In all it took 159 relaxations and 88 bands in r²SCAN. r²SCAN's barrier is from single points on the deciding structures, at 520 eV with one mean-value k-point. Those runs were made earlier, and aren't among the times below.", "known_error": "It missed 5 measured barriers in oxides by 0.42 eV on average (at worst 1.16 too low).", "barrier_eV": 0.75}, {"method": "HSE06", "program": "dft", "how": "r²SCAN's value, plus the change from r²SCAN to HSE06 in self-consistent single points, in 90 sites at 520 eV with one mean-value k-point.", "known_error": "It missed 5 measured barriers in oxides by 0.44 eV on average (at worst 1.17 too low).", "barrier_eV": 0.77}, {"method": "RPA+ on r²SCAN's orbitals", "program": "dft", "how": "r²SCAN's value, plus the change from r²SCAN to exact exchange with random-phase correlation and a local short-range correction, evaluated once on r²SCAN's orbitals. That is for the whole cell of 90 sites at 500 eV, without the cores' correlation, at the one k-point (½, ½, 0).", "known_error": "It missed 5 measured barriers in oxides by 0.47 eV on average (at worst 1.16 too low). Another k-point moved its change by up to 0.24 eV in a test with a small gap, and by 0.03 or less in four others.", "barrier_eV": 1.02, "each_run_with_its_scf": ["50.9 minutes on 32 vCPUs, with 36 GiB", "54.6 minutes on 32 vCPUs, with 36 GiB"]}, {"method": "RPA+ on HSE06's orbitals", "program": "dft", "how": "HSE06's value, plus the change from HSE06 to exact exchange with random-phase correlation and a local short-range correction, evaluated once on HSE06's orbitals. That is for the whole cell of 90 sites at 500 eV, without the cores' correlation, at the one k-point (½, ½, 0).", "known_error": "It missed 5 measured barriers in oxides by 0.47 eV on average (at worst 1.16 too low). Other k-points moved its change by up to 0.05 eV in five hops in Si and Ge.", "barrier_eV": 1.01, "each_run_with_its_scf": ["61.1 minutes on 60 vCPUs, with 55 GiB", "65.7 minutes on 60 vCPUs, with 55 GiB"]}, {"method": "CCSD(T) embedded in RPA+", "program": "dft", "how": "The value in RPA+ on HSE06's orbitals, plus the change when coupled cluster with singles, doubles and perturbative triples replaces it for a region around the defect, in the same cell and at the same k-point. It keeps about 8 to 11 virtual natural orbitals for each occupied one, with an MP2 correction for more. The rest of the crystal stays in RPA+.", "known_error": "It missed 5 measured barriers in oxides by 0.46 eV on average (at worst 1.13 too low). A larger region or more virtual orbitals moved it by up to 0.03 eV in five simple closed-shell hops.", "why_null": "It wasn't run, since a region of whole shells, with all the nearest neighbours of the atoms that change, would have over about 33 occupied orbitals, the limit that was set for these machines' memory.", "barrier_eV": null}], "structures": {"about": "r²SCAN's places in the smaller cell, in Å, of the atoms near the change, at the minimum and then at the saddle, where like atoms are paired by nearness. The saddle needn't lie beside the minimum, so the arrows needn't show a single hop, and an atom's periodic image may be nearer to the guest than the place that is shown.", "unit_cell_ang": [[3.936, 0.0, 0.0], [-1.968, 3.408, 0.0], [0.0, 0.0, 6.124]], "supercell_ang": [[-5.904, 10.225, 0.0], [-5.904, -10.225, 0.0], [0.0, 6.817, 12.248]], "atoms": ["Fe 0.00 0.00 0.00 → 1.69 -0.14 0.02", "O 1.85 -1.07 0.89 → 1.93 -1.00 1.59", "O 1.86 1.08 -0.89 → 1.88 0.94 -1.41", "O 0.00 -2.15 -0.89 → 0.27 -2.16 -0.83", "O -1.86 1.08 -0.89 → -1.94 1.16 -0.88", "O 0.00 2.15 0.89 → 0.15 2.30 0.92", "O -1.87 -1.07 0.89 → -1.94 -1.16 0.89", "La 0.00 -2.35 1.66 → -0.07 -2.32 1.62", "La 2.04 1.18 1.66 → 1.97 1.43 2.20", "La 3.90 -2.25 1.55 → 3.96 -2.28 1.52", "La 2.03 -1.18 -1.66 → 2.08 -1.41 -2.28", "La -0.01 2.36 -1.66 → -0.04 2.32 -1.55", "La -2.05 -1.18 -1.66 → -1.85 -1.13 -1.54", "La -2.04 1.18 1.66 → -1.91 1.14 1.55", "La 1.95 -1.13 4.59 → 1.97 -1.16 4.52", "O 1.96 -3.41 3.04 → 1.96 -3.52 3.11", "O -0.01 0.00 3.15 → -0.25 0.16 3.20", "O 3.93 0.01 3.03 → 4.17 0.14 3.17", "O 3.94 -2.27 -0.87 → 3.82 -2.28 -0.93", "O -0.01 0.00 -3.15 → -0.20 -0.14 -3.22", "O 3.94 2.28 0.86 → 3.76 2.24 0.90"]}, "run_times": ["r²SCAN single point, in the DFT code, 2 runs (91 atoms): 26 to 47 s each on 16 vCPUs (AMD EPYC).", "HSE06 single point, in the DFT code, 2 runs (91 atoms): 187 to 238 s each on 16 vCPUs (AMD EPYC).", "RPA+ single point on r²SCAN's orbitals, in the DFT code, 2 runs (91 atoms): 3,057 to 3,276 s each on 32 vCPUs (AMD EPYC).", "RPA+ single point on HSE06's orbitals, in the DFT code, with no result, 2 runs (91 atoms): 1,248 to 1,448 s each on 32 vCPUs (AMD EPYC).", "RPA+ single point on HSE06's orbitals, in the DFT code, 2 runs (91 atoms): 3,670 to 3,943 s each on 60 vCPUs (Intel Xeon)."]}